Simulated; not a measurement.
{"formula": "RbH2PO3", "space_group": "P2_1/c", "property": "point defect", "of": {"defect": "N on O's site", "site": ["O", "4e", 0.3297, 0.1291, 0.7612]}, "method": {"name": "r²SCAN supercell at one k-point, searched from several starting structures in PBEsol, relaxed in VASP, given its energies by single points in our DFT code, corrected for its size, and set against HSE06's band edges", "program": "VASP 6.6.1 for the supercells' structures, with our DFT code for their energies, our DFT code for the band edges and the permittivity, and pydefect 0.10.1 for the correction", "known_error": "Twenty-four acceptors' levels were 0.26 eV from measured ones on average, and mostly too deep, and localised holes were up to 0.8 eV too deep; formation energies were 0.5 eV off for Schottky and Frenkel pairs, nearly all in halides, and a like calculation of neutral oxygen vacancies was 0.8 eV off. All those tests but the oxygen vacancies' had VASP's energies for the supercells, and not our DFT code's. The cells weren't relaxed again in our DFT code, which would usually change the energies only slightly. A capture's relaxation and emission peak are more sensitive to that."}, "notes": ["The remaining notes are on the crystal's structure and ground state.", "The gap in r²SCAN is typically 20 to 30% too narrow, by our tests."], "caution": "Some of these results are doubtful; see the notes after them.", "structure": {"cell": {"a": 7.547, "b": 8.695, "c": 12.535, "beta": 102.59}, "sites": [["Rb", "4e", 0.0531, 0.0192, 0.2305], ["Rb", "4e", 0.3992, 0.2408, 0.4875], ["H", "4e", 0.1945, 0.5906, 0.0187], ["H", "4e", 0.2676, 0.5916, 0.5487], ["H", "4e", 0.2357, 0.1505, 0.6931], ["H", "4e", 0.3704, 0.6384, 0.2444], ["P", "4e", 0.0719, 0.715, 0.0027], ["P", "4e", 0.4738, 0.5022, 0.2529], ["O", "4e", -0.0008, 0.7368, 0.1036], ["O", "4e", 0.062, 0.1891, 0.604], ["O", "4e", 0.1943, 0.6436, 0.4815], ["O", "4e", 0.3297, 0.1291, 0.7612], ["O", "4e", 0.395, 0.0052, 0.1374], ["O", "4e", 0.4497, 0.5149, 0.847]], "relaxed_in": "r²SCAN", "starting_structure": "a measured one from the Crystallography Open Database"}, "values": {"host_band_gap_eV": 8.1, "stable_charges": [3, 1, 0, -1], "transition_levels": [{"charges": "+3/+1", "above_valence_band_eV": null, "below_conduction_band_eV": null}, {"charges": "+1/0", "above_valence_band_eV": null, "below_conduction_band_eV": null}, {"charges": "0/-1", "above_valence_band_eV": 3.9, "below_conduction_band_eV": 4.2, "kind": "hole localised at the defect"}], "formation_energy_with_fermi_level_at_valence_band_top_eV": {"+3": null, "+2": null, "+1": null, "0": 2.04, "-1": 5.94}, "formation_energy_with_fermi_level_in_mid_gap_eV": 1.89, "growth_for_these_energies": {"chemical_potentials_from_elements_at_0_K_eV": {"N": -1.62, "O": -3.41}, "in_equilibrium_with": ["solid PH₃ from our own calculations", "solid Rb₂HPO₃ (structure by analogy)", "solid RbH₂PO₄ from the Materials Project", "solid RbPO₃ from the Materials Project", "solid (NH₄)₇(HPO₄)₂(PO₄) from the Materials Project"]}, "unpaired_electrons": {"+3": null, "+1": null, "0": 1, "-1": 0}, "capture_of_a_carrier": {"charge_before": 0, "captures": "electron", "zero_phonon_line_eV": 4.2, "relaxation_energy_eV": 1.41, "mean_phonon_energy_meV": 89, "huang_rhys_factor": null, "classical_barrier_to_nonradiative_capture_eV": 1.37, "emission_peak_if_radiative_eV": 2.79, "emission_width_at_300_K_eV": 0.86}}, "ground_state": {"method": "r²SCAN", "program": "our DFT code", "energy_above_hull_meV_per_atom": 4, "magnetic_order": "none"}, "notes_on_the_results": {"notes": ["Charges from +3 to −1 were calculated, in a supercell of 112 atoms whose images lie 11.5 Å apart. There, at one mean-value k-point, away from Γ, VASP relaxed 20 defect structures with PBEsol, and then, with r²SCAN, the best at each charge that the defect held. A relaxation stops, often at its first step in the second functional, once it is predicted to gain under 4 meV more in the first or 8 meV in the second, and that gain is counted. One that runs out of steps may have up to 50 meV left. The size correction (after Kumagai and Oba) uses a static permittivity of 4.7 to 5.6 by axis. Of three sites it is on the one that is lowest at a charge of −1, by 0.15 and 1.25 eV in PBEsol. Its other charges were started only there, and on another site its levels may differ. Of the six sites that O has, only three were calculated.", "Aligned by the mean electrostatic potential, HSE06's valence-band top lies 0.77 eV below r²SCAN's, and its conduction-band bottom 0.25 eV above r²SCAN's, whose gap is 7.08 eV with the supercell's settings. Unless it is said below, a deep level stays put while those edges move, so its depth changes by that edge's shift.", "The formation energies and levels are from single points in our DFT code with r²SCAN, at the same k-point, on the structures that VASP relaxed: the perfect cell's and the defect's at charges of +3, +2, +1, 0 and −1, and also as the trapped hole distorts it. The elements' energies are our DFT code's too, as the chemical potentials are. The structures, the spins, the orbitals that decide which states count and the relaxation that follows a capture are VASP's. So are r²SCAN's own gap and band edges above, and the energy by which the perfect crystal traps a carrier, which therefore compares only roughly with the energies here.", "The level (+1/0) isn't settled, since if the localised hole comes out too deep, it comes out too near the valence band. At the level (0/−1) the hole is localised on a single N (one with 1 H, 1 P and 2 Rb neighbours). Its energy is taken from the orbital that it empties, in the distorted cell with that orbital filled, since r²SCAN would spread it out, and moves with the valence-band top from r²SCAN to HSE06.", "At a charge of −1, it has 1 H at 1.02 Å and 1 P at 1.57 Å, where O had 1 H at 1.00 Å and 1 P at 1.60 Å, and lies 0.3 Å off the site. At a charge of +1, it has 2 H at 1.02 Å and 1 P at 1.65 Å, where O had 1 H at 1.00 Å and 1 P at 1.60 Å, and lies 1.4 Å off the site, and one H atom has moved 1.8 Å towards the defect's site. At a charge of +3, it has 1 H at 1.03 Å and 1 P at 1.76 Å, where O had 1 H at 1.00 Å and 1 P at 1.60 Å, and lies 1.7 Å off the site, and 3 H atoms have moved 1.6 to 2.0 Å off their sites. At a charge of 0 the defect has the localised hole. 72% of its orbital is on one N, with 15% on one O nearby. The N's bond to H, of 1.02 Å, lengthens by 0.01 Å, its bond to P, of 1.57 Å, lengthens by 0.08 Å, and its 2 bonds to Rb, of 2.89 to 3.11 Å, lengthen by between 0.18 and 0.45 Å. The N moves 0.40 Å relative to those neighbours. Another bond of 1.09 Å, between one H and one O, lengthens by 0.42 Å.", "By these energies the crystal can't form from H₂ and O₂ at 1000 K and 1 bar (−0.71 eV for H and −1.10 eV for O), so, of the growths that its competing phases allow, the one that needs the least of those gases is taken, whether or not it is the best. These energies put the crystal 4 meV per atom above its competing phases of other formulas, which is within the functional's error, so it is taken as level with them, which narrows the chemical potentials' range or fixes them.", "At a charge of 0 the defect can capture an electron from the conduction-band bottom, which frees 4.20 eV. The atoms then move, by 4.7 amu^½ Å in mass-weighted distance, and give 1.41 eV to phonons, so the emission peaks at 2.79 eV. Of that relaxation, 0.42 eV is the correction for the cell's size, mostly for the ions' polarisation beyond it. The motion and its forces are only those within the cell. By the forces that set off that motion, the phonons' mean energy is 89 meV, and so the Huang–Rhys factor is 16. That makes the band 0.84 eV wide at half its height in the cold, and 0.86 eV at 300 K. The two states' parabolas cross 1.4 eV up, which is the classical barrier to capture without light. Any error in HSE06's gap passes into these energies. Stiff modes rule the phonons' mean energy, and far softer ones the atoms' motion, so that Huang–Rhys factor can't be trusted. The electron is taken from its band's edge, though by this method it first traps itself in this crystal, by 2.18 eV, which would lower the zero-phonon line by as much. In our tests in GaN, this method's emission peaks were 0.15 to 0.9 eV too low.", "By this method a hole also traps itself in the perfect crystal, by 1.53 eV, so no more than the rest of its depth binds it to the defect.", "With the Fermi level near enough to the valence-band top, or less than 2.16 eV below the conduction-band bottom, its energy is below zero, so it would form until it had pushed the Fermi level back.", "The size correction reaches 2.2 eV, so the energy at a charge of +3 is less sure. The level (+3/+1) lies inside r²SCAN's own valence band, and would leave the gap if it moved with that edge to HSE06's. The charge 0 may not be stable, since its hole moves with a band edge that may lie far beyond HSE06's. By this method, the last hole at a charge of +3 is bound hardly more deeply, if at all, than one that traps itself in the perfect crystal, which gains 1.53 eV with its self-interaction avoided. So it may belong or pass to the host, and that charge may not be stable. Only the nearest neighbours are listed, so longer bonds may be left out. HSE06 often makes so wide a gap too narrow, by a few tenths of an eV or, in the widest, by over 2 eV, so levels may lie further from one edge or both than is given, and one just inside the true gap may be missed. The edges' error also passes into the formation energies of charged states, and of those with a shallow or localised carrier.", "At one or more charges, the potentials at the distant atoms, on which the correction for the supercell's size is aligned, disagree among themselves. So that correction is unusually uncertain there, and the values that it's likeliest to spoil aren't given.", "With two or more holes, this defect may have a lower structure than the search found, since the atoms around it can then bond or move in more ways than were tried. So the values that this is likeliest to change aren't given, and the others are for the structures that were found."]}, "run_times": {"this_property": ["Our DFT code, r²SCAN single point (56 atoms, 12 k-points): 10 s on 16 vCPUs (AMD EPYC).", "Our DFT code, HSE06 single point with band energies (56 atoms, 12 k-points, bands at 2 k-points): 3.8 min on 32 vCPUs (AMD EPYC).", "Our DFT code, r²SCAN single point with band energies (56 atoms, 24 k-points, bands at 4 k-points): 12 s on 16 vCPUs (AMD EPYC).", "Our DFT code, r²SCAN DFPT Γ-point phonons, permittivity and Born charges with their ground state (56 atoms, 12 k-points, further k-points of its own for the field's response): 2.8 min on 16 vCPUs (AMD EPYC).", "pydefect, finite-size charge corrections, 31 runs: 2 to 4 s each on 4 vCPUs, summing to 91 s.", "Our DFT code, r²SCAN single point, 7 runs (112 atoms, 1 k-point): from 68 s to 3.2 min (spin-polarised) on 4 vCPUs (Intel Xeon), summing to 14 min.", "Our DFT code, r²SCAN single point with band energies (56 atoms, 24 k-points, bands at 12 k-points): 1.7 min on 4 vCPUs (Intel Xeon).", "Its runs, timed or not, include those on the perfect crystal, and any on an element, but not those behind its hull of competing phases."]}}